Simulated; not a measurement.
{"formula": "CsBeAuS2", "space_group": "Cmme", "property": "spin–orbit splittings at the band edges", "method": {"name": "r²SCAN with spin–orbit coupling", "program": "dft", "known_error": "In our tests on 11 semiconductors with no atom heavier than tellurium, r²SCAN's split-off energies were typically 5% under the measured ones (in Carrier and Wei, arXiv:cond-mat/0403409), while its gaps are usually too narrow, and its spin splittings have had only one test against measurement (Sakano et al., arXiv:1205.3005)."}, "notes": ["The bands, and so the gap, were made self-consistent with spin–orbit coupling, with no atom moved.", "The crystal has an inversion, which with time reversal keeps every level twofold, so no band's spins are split.", "Coordinates of k are in the reciprocal axes of the conventional cell.", "The remaining notes are on the crystal's structure and ground state.", "The gap in r²SCAN+rVV10 is typically 20 to 30% too narrow, by our tests.", "With spin–orbit coupling a gap in r²SCAN+rVV10 is usually too narrow, so it needn't be nearer the real one than the gap without."], "values": {"r²SCAN_gap_without_the_coupling_eV": 1.61, "r²SCAN_gap_with_the_coupling_eV": 1.42, "valence_top_at": "Γ", "conduction_bottom_at": "zone-boundary point k = (0, 1, 0)", "valence_spin_splitting_meV": 0, "valence_spin_splitting_coefficient_α_eV_Å": 0, "conduction_spin_splitting_meV": 0, "conduction_spin_splitting_coefficient_α_eV_Å": 0}, "structure": {"cell": {"a": 5.69, "b": 12.946, "c": 6.42}, "sites": [["Cs", "4g", 0, 0.25, 0.2621], ["Be", "4a", 0.25, 0, 0], ["Au", "4d", 0, 0, 0.5], ["S", "8m", 0, 0.0868, 0.8207]], "relaxed_in": "r²SCAN+rVV10", "starting_structure": "a calculated one, made by putting other elements into a structure from the Materials Project or the Crystallography Open Database and relaxing it with the learned potential PET-OMat"}, "ground_state": {"method": "r²SCAN+rVV10", "program": "dft", "energy_above_hull_meV_per_atom": 10, "magnetic_order": "none"}, "notes_on_the_results": {"notes": ["Without the coupling, neither edge is a threefold level that lies clear of the other bands, so no split-off energy is given."]}, "run_times": {"this_property": ["r²SCAN single point, 2 runs (10 atoms): 9 s (48 k-points) and 20 s (160 k-points) on 4 vCPUs (Intel Xeon).", "r²SCAN single point with band energies, 2 runs (10 atoms, 48 k-points): 11 s (bands at 18 k-points) and 25 s (bands at 66 k-points) on 4 vCPUs (Intel Xeon).", "r²SCAN+SOC single point with band energies (10 atoms, 48 k-points, with a search for the band edges over many further k-points): 9 s on 16 vCPUs (Intel Xeon).", "Together these used 6.7 vCPU-minutes."]}}